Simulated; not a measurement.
{"formula": "RbTl4Br5", "space_group": "Immm", "property": "refractive index and optical absorption", "method": {"name": "r²SCAN+rVV10 by independent particles, moved to HSE06's gap, without excitons, local fields, phonons or spin–orbit coupling", "program": "dft", "known_error": "In our tests on 54 crystals with direct gaps over 1.2 eV, it missed the refractive index measured below the gap by 3% on average, while Abbe numbers were about a quarter too high, and absorption near the edge was often only half the measured."}, "notes": ["If p, d or f levels of Tl form a band edge, spin–orbit coupling mixes them, which can brighten a weak or forbidden transition, though not one that parity forbids.", "The onsets share the error of HSE06's gap. In our tests on ten halides of Tl or Pb, HSE06 without spin–orbit coupling missed the measured gap by 0.3 eV on average, either way.", "In our tests on five halides of Tl or Pb, HSE06's gap with the coupling was 0.4 to 1.0 eV narrower than the measured one.", "Coordinates of k are in the reciprocal axes of the conventional cell.", "The remaining notes are on the crystal's structure and ground state.", "Without spin–orbit coupling, the gap in r²SCAN+rVV10 of a halide of Tl or Pb is typically about 10% too narrow.", "With spin–orbit coupling a gap in r²SCAN+rVV10 is usually too narrow, so it needn't be nearer the real one than the gap without."], "caution": "Some of these results are doubtful; see the notes after them.", "structure": {"cell": {"a": 4.703, "b": 6.643, "c": 23.504}, "sites": [["Rb", "2a", 0, 0, 0], ["Tl", "4i", 0, 0, 0.2022], ["Tl", "4i", 0, 0, 0.3995], ["Br", "2d", 0.5, 0, 0.5], ["Br", "4j", 0.5, 0, 0.1036], ["Br", "4j", 0.5, 0, 0.3015]], "relaxed_in": "r²SCAN+rVV10", "starting_structure": "a calculated one from the Alexandria database"}, "values": {"refractive_index_at_long_wavelengths": 2.08, "electronic_permittivity": 4.31, "refractive_index_at_589_nm": 2.18, "refractive_index_at_589_nm_by_polarisation": {"along a": 2.17, "along b": 2.19, "along c": 2.17}, "birefringence_at_long_wavelengths": 0.016, "birefringence_at_589_nm": 0.025, "abbe_number": 14, "onset_of_direct_absorption_at_1_per_μm_eV": 3.2, "onset_above_band_gap_eV": 0.04, "onset_of_direct_absorption_at_10_per_μm_eV": 3.89, "direct_absorption_at_589_nm_per_μm": 0, "efficiency_of_an_ideal_solar_cell_0.5_μm_thick_by_direct_absorption_percent": 2.7}, "ground_state": {"method": "r²SCAN+rVV10", "program": "dft", "energy_above_hull_meV_per_atom": 29, "magnetic_order": "none"}, "notes_on_the_results": {"notes": ["Every transition is moved up by 0.44 eV, which makes the least direct gap 3.17 eV, as in HSE06. That is also its band gap, to within 0.02 eV.", "The transition across r²SCAN+rVV10's least direct gap, at a point near k = (0, 0.5, 0), is weak: its Kane energy 2|p|²/m is 0.81 eV, as a mean over polarisations (0.00 along a, 0.00 along b and 2.4 along c). The first transition at that point whose mean Kane energy is 1 eV or more lies 0.28 eV higher.", "The polarisations' onsets lie close together: their spread, from where one reaches 1 per μm to where all do, is 0.05 eV.", "Up to 10 eV, the mean ε₂, smoothed by 0.1 eV, has a peak of 8.3 at 5.8 eV.", "Sunlight (AM1.5G) offers 1.2 mA/cm² above the band gap of 3.16 eV, of which a film 500 nm thick on a mirror, with no reflection at its front, absorbs 1.0. With only the radiative loss of a perfect absorber with that gap, a film's efficiency would be 2.7%.", "Spin–orbit coupling, which is left out, narrows the least direct gap by 0.27 eV, and may move the onsets by as much."]}, "run_times": {"this_property": ["HSE06 single point with band energies (10 atoms, 25 k-points, bands at 6 k-points): 9 s on 16 vCPUs (AMD EPYC).", "r²SCAN+rVV10 single point with independent-particle optics (10 atoms, 48 k-points, 24-point k-mesh for the optics, 111 bands, k·p interpolation between the k-points): 1.8 min on 4 vCPUs (Intel Xeon).", "r²SCAN+rVV10 single point with independent-particle optics (10 atoms, 48 k-points, 1 k-point for the optics, 25 empty bands): 38 s on 4 vCPUs (Intel Xeon).", "Together these used 12 vCPU-minutes."]}}